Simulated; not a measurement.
{"series": "Layers of W(Cp)* (Cp is cyclopentadienyl, C5H5), on the faces of conductors", "what_changes": "the face", "about": "These values are gathered from the members' own records, and the series may have further members that aren't given here. A pair of members is compared in the methods that have both. The methods disagree on it if two put it in opposite orders, each by more than any stated margin, and it's otherwise too close to tell if one is within that margin. Signs are counted likewise. A percentage is null where the mean size is within the margin. Agreement between methods doesn't show that they're right.", "quantities": [{"quantity": "the rise in the mean energy of a copy from a lone one to 1.5 a nm², with the layer's energy taken as linear between the calculated counts, in eV", "methods_and_checks": ["Plane-wave PAW DFT. rev-vdW-DF2 made the structures and vibrations, from starts that learned potentials proposed, and r²SCAN+rVV10, optB88-vdW and RPBE are single points on those structures. optB88-vdW is close kin to rev-vdW-DF2, so their agreement shows little. RPBE has no dispersion, so it binds large fragments too weakly, to the slab and to each other. A star marks what is adsorbed. Energies are electronic, with no zero-point energy unless they say so. PET-MAD ran with D3 dispersion. Each layer is the lowest that was found with every copy whole and touching the slab, and with no atom of the slab over about 1.8 Å from its site. It has to repeat with the cell, so an order that doesn't fit is missed. Copies may not come within bonding distance, of about 1.25 single bonds, except by metal, Si or B atoms, or as bare P. Nothing here tests a layer against breaking up, or against a compound of the film. Against the 7 densest layers seen in vacuum on Ru and Rh, the mean absolute error was 0.10 of a layer (17% of the mean size) in rev-vdW-DF2, 0.14 (23%) in r²SCAN+rVV10, 0.10 (17%) in optB88-vdW and 0.08 (14%) in RPBE. Ours end where one more molecule binds by under 30 kT, partly at assumed temperatures, and Cl's and Br's were 56% and 31% too dense in rev-vdW-DF2, though slow sticking may limit the measured ones. Against 2 measured falls of binding with coverage on Ru, the mean absolute error was 0.18 eV (41% of the mean size) in rev-vdW-DF2, 0.15 (34%) in r²SCAN+rVV10, 0.18 (40%) in optB88-vdW and 0.07 (16%) in RPBE. So rev-vdW-DF2 met our pass mark (20% in the layers, and 0.2 eV and 50% in the falls). No measured case was of a large ligand, or on Mo or a compound."], "members": [{"member": "W(110)", "rev-vdW-DF2": -0.46, "r²SCAN+rVV10": -0.49, "optB88-vdW": -0.38, "RPBE": -0.05}, {"member": "tetragonal WSi₂(112)", "note": "Its own record lists doubts.", "rev-vdW-DF2": 0.01, "r²SCAN+rVV10": 0.02, "optB88-vdW": -0.01, "RPBE": 0.07}], "agreement": {"margin": 0.03, "all methods but RPBE": {"on_each_member's_sign": {"agree": 1, "disagree": 0, "too_close_to_tell": 1}, "on_each_pair's_order": {"agree": 1, "disagree": 0}}, "all methods": {"on_each_member's_sign": {"agree": 1, "disagree": 0, "too_close_to_tell": 1}, "on_each_pair's_order": {"agree": 1, "disagree": 0}}, "r²SCAN+rVV10 against rev-vdW-DF2": {"on_each_member's_sign": {"agree": 1, "disagree": 0, "too_close_to_tell": 1}, "on_each_pair's_order": {"agree": 1, "disagree": 0}, "mean_difference": -0.01, "mean_absolute_difference_as_percent_of_the_mean_size": 8.5, "mean_absolute_difference_in_changes_between_members_as_percent_of_their_mean_size": 8.5}, "optB88-vdW against rev-vdW-DF2": {"on_each_member's_sign": {"agree": 1, "disagree": 0, "too_close_to_tell": 1}, "on_each_pair's_order": {"agree": 1, "disagree": 0}, "mean_difference": 0.03, "mean_absolute_difference_as_percent_of_the_mean_size": 21.3, "mean_absolute_difference_in_changes_between_members_as_percent_of_their_mean_size": 21.3}, "RPBE against rev-vdW-DF2": {"on_each_member's_sign": {"agree": 1, "disagree": 0, "too_close_to_tell": 1}, "on_each_pair's_order": {"agree": 1, "disagree": 0}, "mean_difference": 0.235, "mean_absolute_difference_as_percent_of_the_mean_size": 100.0, "mean_absolute_difference_in_changes_between_members_as_percent_of_their_mean_size": 74.5}}}]}